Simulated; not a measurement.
{"material": "amorphous SiO₂/largely crystalline HfO₂ with an oxide layer of 75% Pr and 25% Zr", "family": "dipole layers between amorphous silica and largely crystalline hafnia", "design": {"dopant": "Zr", "codopant": "Pr", "share": 75}, "added_cations_1e14_per_cm2": {"Pr": 5.44, "Zr": 1.81}, "method": "Learned potentials made this structure. NEP89 quenched the two films, and PET-MAD relaxed them, and then, with every mass set to 25 u, melted the middle of the stack at 5000 K, held it at 3200 K for 4.5 ps, cooled it to 1400 K in 9 ps and then to 100 K, and relaxed it. r²SCAN in our DFT code at 500 eV (PAW, Γ point, dipole correction) then relaxed it for up to 12 steps, towards 0.12 eV/Å. Atoms tagged 0 stayed where the potentials put them, and those tagged 2 moved as one body. The undoped stacks' and crystalline oxides' values were calculated beforehand in our DFT code, with the same PAW files. A threshold shift is the vacuum step of a blank, which is the same stack with a layer of HfO₂, less this stack's. The learned potential is poor for open 4f shells, so it melted La in place of Pr, and only the DFT relaxation tells the two apart. There Pr is trivalent, with its 4f electrons held in the core, so their levels are left out of the gap.", "check_against_measurements": "This method missed its check: for six elements, differences between mean shifts were 0.32 V off, where 0.25 was allowed and predicting no change gives 0.44. That supports a large change's direction, and not its size. The other quantities are unchecked. No measured shift was compared for Pr. No measured shift was compared for Zr.", "limits": "There is no silicon channel, gate metal or fixed charge, and the layer was put at the interface by hand. The potentials have no explicit long-range electrostatics. PET-MAD's energies favour large dipoles more than r²SCAN's do, so it probably exaggerates differences between layers. The slab's free faces can set its gap. The melt's height is fixed by an assumed volume for each oxide, which the added thickness mostly repeats.", "note": "This is one small glass. Its step scatters from glass to glass by 0.6 to 1.2 V, depending on the layer, so only the mean of many is a prediction. A state's shares are as our DFT code divides it among the atoms, and another division would give other shares.", "caution": "Some of these results are doubtful; see the notes after them.", "zero_of_the_shifts": "The blank only adds HfO₂ to HfO₂, which should shift nothing, yet its vacuum step lies 0.26 ± 0.05 V from that of the stack with no layer, for an unknown cause. So the zero of these shifts is unsure by about that much, and those from the blank were mostly more negative than the measured ones.", "threshold_shift_of_all_cells_V": {"mean": -0.411, "standard_error": 0.062, "cells": 128, "mean_from_the_stack_with_no_layer": -0.146}, "r2SCAN": {"vacuum_step_hafnia_less_silica_eV": -0.981, "slab_gap_eV": 3.782, "highest_filled_state_shares": {"O": 0.91, "Si": 0.0, "Hf": 0.01, "Pr": 0.08, "Zr": 0.0}, "lowest_empty_state_shares": {"O": 0.41, "Si": 0.0, "Hf": 0.53, "Pr": 0.01, "Zr": 0.04}, "threshold_shift_V": -0.436, "largest_force_left_eV_per_angstrom": 0.052, "dopants": {"Pr": {"effective_coordination_number": 5.71, "oxygen_bond_angstrom": 2.439, "share_of_its_oxygens_on_Si": 0.65, "share_of_its_oxygens_on_Hf": 0.35}, "Zr": {"effective_coordination_number": 5.44, "oxygen_bond_angstrom": 2.099, "share_of_its_oxygens_on_Si": 0.67, "share_of_its_oxygens_on_Hf": 0.33}}, "Si_O_Si_bridges": 39, "oxygens_on_one_Si": 18, "O_O_bonds": 0}, "structure_from_the_learned_potentials": {"cell_angstrom": [10.5, 10.5, 30.0], "elements": "O O O O O O Si O O O O O Si Si O O Si O O Si O O Si Si O O O Si O Si Si O O O O O Si O O O Si O O Si Si Si O Si Si Si Si Si O O Si Si O O O O O Si O O Si O O O O O O O Hf O Hf Hf O Hf Hf Hf O Hf O O O O O O O Hf Hf O Hf Hf O O O O Hf O O O Hf O O O O Hf O O O O O Hf O O O Hf Hf Hf O Hf O O O Hf Hf O O O O O O O O O O Hf Hf O O O Hf O O O O Pr O Pr O O Pr O O O O O Zr O Pr Pr O Zr Pr", "tags": "110111010000111101000011111101010110011010100010111110011111100110000001211121212222122121212111212211212112111221112111122221221122122221211122111111111111111111111", "positions_angstrom": [[9.448, 2.764, 14.074], [6.814, 8.743, 13.394], [5.738, 10.232, 6.539], [4.768, 8.622, 11.72], [10.409, 4.576, 18.6], [4.397, 1.172, 10.858], [6.43, 6.566, 7.767], [10.464, 6.962, 12.087], [1.25, 0.537, 7.652], [0.655, 1.933, 5.532], [3.642, 8.702, 6.977], [6.142, 5.999, 9.289], [9.432, 1.551, 12.885], [6.559, 5.636, 10.793], [10.049, 1.331, 9.314], [6.507, 2.354, 11.785], [0.728, 7.141, 8.168], [2.158, 1.704, 9.799], [9.621, 7.134, 5.621], [8.644, 1.46, 8.506], [10.139, 5.967, 7.925], [3.02, 0.403, 5.859], [3.874, 4.493, 16.424], [1.033, 0.69, 14.425], [8.588, 6.796, 13.91], [7.708, 4.504, 10.784], [7.656, 2.366, 9.393], [7.164, 7.143, 13.231], [0.461, 9.756, 5.426], [5.257, 9.238, 13.164], [0.999, 1.764, 8.688], [5.256, 5.07, 11.596], [2.16, 6.698, 7.516], [0.946, 7.278, 9.741], [1.509, 4.973, 11.215], [4.944, 6.432, 7.053], [1.363, 0.512, 6.035], [9.148, 2.476, 11.579], [0.553, 1.181, 12.884], [7.773, 0.113, 8.28], [3.342, 0.565, 9.833], [8.379, 9.39, 6.11], [5.314, 0.376, 13.152], [7.14, 9.61, 7.167], [4.124, 10.233, 6.916], [3.674, 7.267, 7.688], [4.217, 2.764, 13.014], [10.28, 2.947, 6.516], [3.565, 8.196, 10.688], [7.745, 2.912, 10.898], [10.207, 6.69, 13.677], [1.207, 6.538, 11.152], [4.765, 3.124, 16.34], [0.056, 8.493, 7.572], [9.87, 8.713, 6.12], [5.108, 1.672, 12.197], [10.226, 0.465, 15.334], [2.597, 7.316, 11.676], [3.607, 4.926, 14.801], [0.499, 5.304, 14.047], [2.102, 10.023, 14.594], [9.252, 5.818, 6.569], [8.962, 2.128, 7.054], [7.188, 6.868, 11.63], [8.044, 3.298, 14.725], [9.746, 4.379, 5.925], [3.961, 7.389, 9.283], [6.796, 8.162, 7.83], [7.65, 5.815, 6.974], [4.055, 0.388, 8.41], [0.745, 3.134, 7.832], [2.831, 9.604, 10.297], [5.275, 6.723, 23.044], [8.825, 4.329, 20.642], [5.268, 0.404, 19.245], [8.802, 5.779, 19.203], [5.274, 2.839, 24.517], [7.057, 8.419, 20.462], [3.524, 4.135, 24.147], [1.866, 0.496, 19.221], [1.775, 2.839, 24.519], [7.026, 9.386, 24.144], [0.025, 0.356, 22.758], [7.024, 2.885, 22.562], [4.451, 8.907, 14.508], [5.277, 8.091, 24.515], [5.274, 0.031, 24.569], [2.469, 4.374, 17.253], [3.523, 2.884, 22.562], [1.693, 5.912, 18.568], [3.525, 9.385, 24.144], [8.81, 6.953, 20.88], [7.022, 4.135, 24.147], [0.15, 3.294, 20.411], [3.562, 9.713, 18.828], [1.921, 7.049, 16.894], [3.525, 0.357, 22.755], [0.13, 1.911, 19.004], [8.773, 6.721, 23.045], [0.028, 8.136, 22.558], [3.557, 6.71, 19.072], [8.731, 1.793, 20.863], [0.025, 9.383, 24.146], [1.958, 4.291, 20.123], [3.526, 5.608, 22.758], [0.013, 9.888, 18.949], [5.264, 1.746, 20.959], [1.774, 6.721, 23.042], [3.586, 1.793, 18.968], [8.701, 8.806, 16.613], [1.787, 1.81, 20.929], [8.775, 8.09, 24.516], [8.774, 0.032, 24.574], [7.035, 3.235, 20.508], [7.118, 7.03, 18.903], [7.239, 4.228, 13.712], [0.026, 2.883, 22.565], [8.766, 0.509, 19.256], [0.063, 8.39, 20.465], [3.524, 3.051, 20.501], [1.756, 0.663, 17.224], [5.276, 1.472, 23.044], [3.526, 8.134, 22.56], [1.774, 5.281, 24.57], [5.274, 5.281, 24.571], [5.453, 5.872, 19.014], [1.775, 1.471, 23.046], [8.776, 2.84, 24.52], [5.25, 9.447, 20.693], [4.88, 5.564, 17.103], [8.771, 5.281, 24.573], [7.023, 5.607, 22.757], [1.684, 6.986, 20.81], [7.028, 8.136, 22.559], [1.774, 8.089, 24.514], [7.027, 0.359, 22.757], [1.776, 0.03, 24.572], [3.504, 8.27, 20.42], [0.024, 4.135, 24.149], [5.363, 6.959, 20.868], [6.852, 1.896, 19.088], [7.024, 2.082, 15.116], [8.777, 1.472, 23.048], [0.022, 5.607, 22.759], [8.562, 1.387, 17.337], [5.862, 6.454, 13.916], [1.766, 2.11, 14.918], [0.317, 8.916, 16.71], [8.461, 0.376, 13.163], [7.774, 10.23, 15.327], [8.376, 3.87, 16.203], [10.419, 7.125, 18.794], [2.732, 7.355, 14.763], [1.822, 9.5, 20.66], [8.811, 9.492, 20.75], [5.156, 4.262, 20.242], [7.157, 4.436, 18.672], [0.45, 7.837, 14.52], [5.312, 4.568, 13.5], [7.07, 9.876, 19.008], [1.636, 3.626, 12.996], [0.114, 2.638, 16.76], [5.687, 0.75, 17.151], [6.828, 2.602, 17.154], [3.708, 0.841, 15.958]]}, "structure_after_r2SCAN": {"cell_angstrom": [10.5, 10.5, 30.0], "elements": "O O O O O O Si O O O O O Si Si O O Si O O Si O O Si Si O O O Si O Si Si O O O O O Si O O O Si O O Si Si Si O Si Si Si Si Si O O Si Si O O O O O Si O O Si O O O O O O O Hf O Hf Hf O Hf Hf Hf O Hf O O O O O O O Hf Hf O Hf Hf O O O O Hf O O O Hf O O O O Hf O O O O O Hf O O O Hf Hf Hf O Hf O O O Hf Hf O O O O O O O O O O Hf Hf O O O Hf O O O O Pr O Pr O O Pr O O O O O Zr O Pr Pr O Zr Pr", "tags": "110111010000111101000011111101010110011010100010111110011111100110000001211121212222122121212111212211212112111221112111122221221122122221211122111111111111111111111", "positions_angstrom": [[9.627, 2.796, 13.962], [6.901, 8.791, 13.378], [5.738, 10.232, 6.539], [4.787, 8.618, 11.766], [10.61, 4.583, 18.433], [4.46, 1.201, 10.808], [6.43, 6.566, 7.767], [10.481, 6.936, 12.037], [1.25, 0.537, 7.652], [0.655, 1.933, 5.532], [3.642, 8.702, 6.977], [6.142, 5.999, 9.289], [9.559, 1.579, 12.771], [6.612, 5.668, 10.786], [10.051, 1.321, 9.306], [6.557, 2.425, 11.782], [0.728, 7.141, 8.168], [2.165, 1.697, 9.792], [9.621, 7.134, 5.621], [8.644, 1.46, 8.506], [10.139, 5.967, 7.925], [3.02, 0.403, 5.859], [3.978, 4.465, 16.248], [1.18, 0.701, 14.275], [8.665, 6.848, 13.891], [7.774, 4.552, 10.731], [7.655, 2.382, 9.374], [7.238, 7.18, 13.212], [0.461, 9.756, 5.426], [5.346, 9.287, 13.164], [0.999, 1.764, 8.688], [5.334, 5.086, 11.608], [2.16, 6.698, 7.516], [0.972, 7.311, 9.729], [1.553, 4.973, 11.123], [4.944, 6.432, 7.053], [1.363, 0.512, 6.035], [9.208, 2.526, 11.503], [0.692, 1.238, 12.749], [7.773, 0.113, 8.28], [3.362, 0.577, 9.836], [8.379, 9.39, 6.11], [5.371, 0.428, 13.113], [7.14, 9.61, 7.167], [4.124, 10.233, 6.916], [3.674, 7.267, 7.688], [4.247, 2.809, 12.943], [10.28, 2.947, 6.516], [3.595, 8.203, 10.7], [7.791, 2.962, 10.864], [10.279, 6.706, 13.638], [1.233, 6.527, 11.115], [4.87, 3.113, 16.005], [0.056, 8.493, 7.572], [9.87, 8.713, 6.12], [5.152, 1.722, 12.147], [10.383, 0.465, 15.202], [2.619, 7.309, 11.675], [3.67, 5.008, 14.67], [0.561, 5.321, 14.016], [2.245, 10.023, 14.377], [9.252, 5.818, 6.569], [8.962, 2.128, 7.054], [7.238, 6.913, 11.606], [8.238, 3.375, 14.61], [9.746, 4.379, 5.925], [3.961, 7.389, 9.283], [6.796, 8.162, 7.83], [7.65, 5.815, 6.974], [4.055, 0.388, 8.41], [0.745, 3.134, 7.832], [2.871, 9.618, 10.329], [5.497, 6.766, 22.874], [9.041, 4.36, 20.477], [5.475, 0.426, 19.077], [9.009, 5.8, 19.029], [5.496, 2.882, 24.347], [7.265, 8.442, 20.288], [3.746, 4.178, 23.977], [2.082, 0.51, 19.053], [1.997, 2.883, 24.349], [7.248, 9.429, 23.975], [0.247, 0.399, 22.589], [7.246, 2.928, 22.393], [4.599, 9.007, 14.558], [5.499, 8.134, 24.345], [5.496, 0.074, 24.399], [2.581, 4.348, 17.079], [3.744, 2.927, 22.392], [1.895, 5.941, 18.382], [3.747, 9.428, 23.975], [9.031, 6.984, 20.707], [7.244, 4.178, 23.977], [0.368, 3.323, 20.231], [3.785, 9.73, 18.663], [2.13, 7.092, 16.734], [3.747, 0.4, 22.585], [0.346, 1.921, 18.84], [8.994, 6.764, 22.875], [0.25, 8.179, 22.388], [3.765, 6.732, 18.908], [8.94, 1.823, 20.684], [0.247, 9.426, 23.976], [2.179, 4.312, 19.941], [3.748, 5.651, 22.588], [0.231, 9.904, 18.796], [5.474, 1.772, 20.79], [1.996, 6.764, 22.873], [3.801, 1.823, 18.782], [8.863, 8.819, 16.535], [2.009, 1.84, 20.759], [8.997, 8.133, 24.346], [8.996, 0.075, 24.404], [7.252, 3.26, 20.338], [7.317, 7.043, 18.743], [7.413, 4.326, 13.636], [0.247, 2.926, 22.395], [8.979, 0.519, 19.088], [0.278, 8.411, 20.296], [3.736, 3.071, 20.331], [1.947, 0.608, 17.059], [5.498, 1.515, 22.874], [3.748, 8.178, 22.39], [1.996, 5.324, 24.4], [5.496, 5.324, 24.402], [5.654, 5.883, 18.855], [1.996, 1.514, 22.876], [8.998, 2.884, 24.35], [5.463, 9.478, 20.534], [5.04, 5.438, 16.99], [8.993, 5.324, 24.403], [7.245, 5.65, 22.587], [1.902, 7.018, 20.652], [7.25, 8.179, 22.389], [1.996, 8.133, 24.344], [7.249, 0.402, 22.587], [1.997, 0.074, 24.402], [3.725, 8.297, 20.248], [0.246, 4.178, 23.979], [5.574, 6.988, 20.704], [7.044, 1.922, 18.922], [7.221, 2.148, 14.974], [8.998, 1.516, 22.878], [0.244, 5.651, 22.589], [8.74, 1.411, 17.177], [5.934, 6.478, 13.889], [1.914, 2.1, 14.813], [0.496, 8.944, 16.57], [8.606, 0.389, 13.046], [7.947, 10.292, 15.239], [8.584, 3.906, 16.099], [10.639, 7.142, 18.626], [2.865, 7.404, 14.579], [2.041, 9.526, 20.492], [9.023, 9.521, 20.583], [5.361, 4.289, 20.087], [7.359, 4.452, 18.519], [0.574, 7.863, 14.418], [5.443, 4.557, 13.497], [7.272, 9.906, 18.856], [1.725, 3.672, 12.962], [0.287, 2.649, 16.615], [5.898, 0.786, 16.965], [7.002, 2.633, 17.002], [3.876, 0.812, 15.764]]}, "notes_on_the_results": {"known_limit": "Where our DFT code holds a lanthanide's 4f shell in the core, it uses pslibrary's PAW files with an added f projector. That projector was set by agreement with VASP, so a repeat in VASP isn't wholly independent. "}, "run_times": ["melt and quench of 2 cells with the learned potential PET-MAD, 64 runs (165 atoms): 2,134 to 5,197 s each on 4 vCPUs (AMD EPYC, Intel Xeon).", "r²SCAN relaxation in our DFT code, 128 runs (165 atoms): 143 to 984 s each on 16 vCPUs (AMD EPYC, Intel Xeon).", "HSE06 single point in our DFT code, 4 runs (165 atoms): 661 to 1,002 s each on 16 vCPUs (AMD EPYC, Intel Xeon)."]}